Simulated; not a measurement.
{"formula": "SrPbTeO6", "space_group": "P-31c", "property": "orbital make-up of the electronic states", "method": {"name": "r²SCAN, with Löwdin's projections of the states", "program": "our DFT code", "known_error": "In our tests on 61 crystals, our DFT code and VASP agreed within 0.05 eV on a centre and 1 point on a share nine times in ten, but another choice of orbitals often changes a share by 10 to 60% of itself, and typically moves a centre by 0.1 eV, or by 0.3 for an early metal's d and 0.7 for a metal's p."}, "notes": ["Our DFT code projects the states on free atoms' orbitals, made orthogonal by Löwdin's method, and our own script averages over energy, so counts and shares are approximate.", "A shell's centre is the mean energy of the middle 80% of its filled states, over all its element's atoms, and its marks are the means around their 10% and 90% points. Its count includes its share of the bonds, so a formally empty shell has one too.", "What a shell has below the lowest energy that is counted, as in the 2s bands of N, O and F, is left out, so its count can be short.", "Energies are from the valence-band top, and states are counted down to −12 eV, or −17 for Pb 6s and Te 5s. A shell may have gaps between its marks, so its centre is a mean and needn't be a level. Weight in a distant band can pull a mark far out, and the centre too.", "The shares of the highest filled and the lowest empty state are means over any states that are degenerate with them. Those within 0.3 eV can differ, since a flatter band nearby can outweigh that state.", "The rest of the states lies in shells that aren't named, such as most elements' outer s, or in no orbital, as between the atoms. Most metals' empty p shells aren't projected on, so their neighbours' counts and shares take in part of that weight.", "The empty d shell of Sr is projected on for the shares, and not for the counts.", "The d shell of Sr is wide enough to take in part of the neighbours' states, so its weight in the filled states can be too high.", "These states are calculated without spin–orbit coupling, which would split Pb 6p and Te 5p.", "The remaining notes are on the crystal's structure and ground state.", "The gap in r²SCAN is typically 20 to 30% too narrow, by our tests."], "structure": {"cell": {"a": 5.466, "c": 10.595}, "sites": [["Sr", "2b", 0, 0, 0], ["Pb", "2c", "1/3", "2/3", 0.25], ["Te", "2d", "2/3", "1/3", 0.25], ["O", "12i", 0.0326, 0.3882, 0.6447]], "relaxed_in": "r²SCAN", "starting_structure": "a calculated one from the Alexandria database"}, "values": {"filled_shells": {"Pb 6s": {"electrons_per_atom": 0.9, "centre_eV": -6.66, "lower_mark_eV": -9.1, "upper_mark_eV": -6.1}, "Pb 6p": {"electrons_per_atom": 0.9, "centre_eV": -3.19, "lower_mark_eV": -5.0, "upper_mark_eV": -1.7}, "Te 5s": {"electrons_per_atom": 0.7, "centre_eV": -8.95, "lower_mark_eV": -9.9, "upper_mark_eV": -7.9}, "Te 5p": {"electrons_per_atom": 1.2, "centre_eV": -4.67, "lower_mark_eV": -5.0, "upper_mark_eV": -3.9}, "O 2p": {"electrons_per_atom": 5.0, "centre_eV": -1.86, "lower_mark_eV": -5.1, "upper_mark_eV": -0.3}}, "shares_within_0.3_eV_of_the_valence_band_top_percent": {"O 2p": 97, "Sr 4d": 1, "the rest": 2}, "shares_within_0.3_eV_of_the_conduction_band_bottom_percent": {"O 2p": 37, "Pb 6s": 24, "Te 5s": 6, "the rest": 32}, "shares_of_the_highest_filled_state_percent": {"O 2p": 97, "Sr 4d": 1, "the rest": 2}, "shares_of_the_lowest_empty_state_percent": {"O 2p": 34, "Pb 6s": 23, "Te 5s": 6, "the rest": 37}}, "ground_state": {"method": "r²SCAN", "program": "our DFT code", "energy_above_hull_meV_per_atom": 0, "magnetic_order": "none"}, "run_times": {"this_property": ["Our DFT code, r²SCAN single point with density of states, 2 runs (18 atoms, 108 k-points, 864-point k-mesh for the density of states): 24 to 29 s each on 16 vCPUs (Intel Xeon).", "Of these, the runs added for the analysis of the shells (methods run: r²SCAN) used 6.4 vCPU-minutes.", "Of these, the runs added for the analysis of the band edges (methods run: r²SCAN) used 7.7 vCPU-minutes.", "A calculation may also rest on runs that weren't added for it."]}}